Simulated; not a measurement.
{"series": "Conductors on both sides of about 10 Å of melt-quenched Ta2N", "what_changes": "the conductor", "about": "These values are gathered from the members' own records, and the series may have further members that aren't given here. A pair of members is compared in the methods that have both. The methods disagree on it if two put it in opposite orders, each by more than any stated margin, and it's otherwise too close to tell if one is within that margin. Signs are counted likewise. A percentage is null where the mean size is within the margin. Agreement between methods doesn't show that they're right.", "quantities": [{"quantity": "the specific resistance at 300 K, in fΩ m²", "methods_and_checks": ["Landauer transmission at zero bias between perfect leads, by plane-wave DFT, with every method on one structure. The value is 1/G − (1/G₁ + 1/G₂)/2, where G₁ and G₂ are the ballistic conductances of the two leads alone. Each quenched film is another random sample. In our first ten, a film's three samples spanned a median 19% in resistance, and 5% (but up to 42%) in rigid work. So a difference of that size between members may be chance, however well the methods agree on it. This method missed its lab check. On sharp joins of 27 pairs of elemental metals, the main method differed from the resistances measured in cold, mostly sputtered multilayers by a factor of 1.8 on average, with 16 too high, and several off by over threefold. A magnet counted by a quarter of the sum of its two spins' resistances. Without the 4 pairs that mix most in those samples the mean factor was 1.6. Where two pairs' measurements differ by over 75%, it ordered them rightly 83% of the time. Through a layer of h-BN it was many orders of magnitude under the one measurement, whose transferred sheet may not have been in clean contact. We found no usable measurement for a conducting liner, a residue or a compound's join."], "members": [{"member": "Cu(111)", "note": "The film is disordered, apart from any layering: in its most ordered slice of 16 heavy atoms, the strongest Bragg peak off the normal has 0.83 of a lattice's amplitude, against 0.70 for random places. Of its 19 N atoms, the lower lead bonds to none and the upper to none. Other samples, in r²SCAN: 2.75 (0.09 J/m² higher) and 2.78 (0.76 J/m² higher).", "r²SCAN": 2.77, "PBEsol": 2.63, "LAK": 2.91}, {"member": "Ir(111)", "note": "The film is disordered, apart from any layering: in its most ordered slice of 16 heavy atoms, the strongest Bragg peak off the normal has 0.79 of a lattice's amplitude, against 0.70 for random places. Of its 19 N atoms, the lower lead bonds to none and the upper to none. Other samples, in r²SCAN: 2.99 (0.12 J/m² higher) and 3.43 (0.23 J/m² higher).", "r²SCAN": 3.51, "PBEsol": 3.22, "LAK": 3.74}, {"member": "Mo(110)", "note": "The film is disordered, apart from any layering: in its most ordered slice of 16 heavy atoms, the strongest Bragg peak off the normal has 0.86 of a lattice's amplitude, against 0.72 for random places. Of its 20 N atoms, the lower lead bonds to 3 and the upper to 4. So its formula is only what was put in, and its own metal has less N to itself than in bulk Ta2N. Other samples, in r²SCAN: 3.18 (0.51 J/m² higher) and 2.94 (0.81 J/m² higher).", "r²SCAN": 3.3, "PBEsol": 3.04, "LAK": 3.51}, {"member": "NiAl(110)", "note": "The film is partly ordered: in its most ordered slice of 16 heavy atoms, the strongest Bragg peak off the normal has 0.90 of a lattice's amplitude, against 0.71 for random places. Of its 22 N atoms, the lower lead bonds to 1 and the upper to 2. Other samples, in r²SCAN: 3.21 (0.48 J/m² higher) and 3.33 (0.55 J/m² higher).", "r²SCAN": 3.41, "PBEsol": 3.21, "LAK": 3.6}, {"member": "Rh(111)", "note": "At least part of the film has crystallised: in its most ordered slice of 16 heavy atoms, the strongest Bragg peak off the normal has 0.93 of a lattice's amplitude, against 0.70 for random places. Of its 18 N atoms, the lower lead bonds to none and the upper to none. Other samples, in r²SCAN: 2.99 (0.12 J/m² higher) and 3.61 (1.23 J/m² higher).", "r²SCAN": 2.99, "PBEsol": 2.82, "LAK": 3.18}, {"member": "Ru(0001)", "note": "The film is partly ordered: in its most ordered slice of 16 heavy atoms, the strongest Bragg peak off the normal has 0.87 of a lattice's amplitude, against 0.70 for random places. Of its 18 N atoms, the lower lead bonds to none and the upper to 1. Other samples, in r²SCAN: 2.85 (0.03 J/m² higher) and 2.78 (0.29 J/m² higher).", "r²SCAN": 3.31, "PBEsol": 3.1, "LAK": 3.48}, {"member": "RuAl(110)", "note": "At least part of the film has crystallised: in its most ordered slice of 16 heavy atoms, the strongest Bragg peak off the normal has 0.94 of a lattice's amplitude, against 0.70 for random places. Of its 18 N atoms, the lower lead bonds to none and the upper to 2. Other samples, in r²SCAN: 3.94 (0.89 J/m² higher) and 4.07 (1.27 J/m² higher).", "r²SCAN": 4.48, "PBEsol": 4.14, "LAK": 4.82}, {"member": "W(110)", "note": "The film is partly ordered: in its most ordered slice of 16 heavy atoms, the strongest Bragg peak off the normal has 0.87 of a lattice's amplitude, against 0.70 for random places. Of its 21 N atoms, the lower lead bonds to 3 and the upper to 3. Other samples, in r²SCAN: 4.26 (0.09 J/m² higher) and 3.98 (0.65 J/m² higher).", "r²SCAN": 3.98, "PBEsol": 3.65, "LAK": 4.36}], "agreement": {"margin": 0.02, "all methods": {"on_each_member's_sign": {"agree": 8, "disagree": 0}, "on_each_pair's_order": {"agree": 26, "disagree": 1, "too_close_to_tell": 1}}, "PBEsol against r²SCAN": {"on_each_member's_sign": {"agree": 8, "disagree": 0}, "on_each_pair's_order": {"agree": 26, "disagree": 0, "too_close_to_tell": 2}, "mean_difference": -0.243, "mean_absolute_difference_as_percent_of_the_mean_size": 7.0, "mean_absolute_difference_in_changes_between_members_as_percent_of_their_mean_size": 14.3}, "LAK against r²SCAN": {"on_each_member's_sign": {"agree": 8, "disagree": 0}, "on_each_pair's_order": {"agree": 27, "disagree": 0, "too_close_to_tell": 1}, "mean_difference": 0.231, "mean_absolute_difference_as_percent_of_the_mean_size": 6.7, "mean_absolute_difference_in_changes_between_members_as_percent_of_their_mean_size": 15.1}}}, {"quantity": "the least rigid work of separation that was found, in J/m²", "methods_and_checks": ["Plane-wave DFT, at 0 K, with the other methods as single points. Each quenched film is another random sample. In our first ten, a film's three samples spanned a median 19% in resistance, and 5% (but up to 42%) in rigid work. So a difference of that size between members may be chance, however well the methods agree on it. The stack is parted at the weakest rigid cut that was found, which may run through the film, along one of its faces or just inside a lead. The rigid work of separation leaves each half's atoms as they were. Works of adhesion missed our lab check, on 12 similar pairs, nearly all with Cu. Clean cells at 0 K differed from the measurements, most of which were made hot, by 99% of their size on average (10 too high)."], "members": [{"member": "Cu(111)", "note": "The film is disordered, apart from any layering: in its most ordered slice of 16 heavy atoms, the strongest Bragg peak off the normal has 0.83 of a lattice's amplitude, against 0.70 for random places. Of its 19 N atoms, the lower lead bonds to none and the upper to none. The cut leaves the film whole, and tears 14 Cu from the lower lead (whose planes have 14). Other samples, in r²SCAN: 2.99 and 2.99.", "r²SCAN": 2.93, "PBEsol": 3.08, "RPBE": 2.07}, {"member": "Ir(111)", "note": "The film is disordered, apart from any layering: in its most ordered slice of 16 heavy atoms, the strongest Bragg peak off the normal has 0.79 of a lattice's amplitude, against 0.70 for random places. Of its 19 N atoms, the lower lead bonds to none and the upper to none. The cut leaves the film whole, and tears 12 Ir from the lower lead (whose planes have 12). Other samples, in r²SCAN: 3.81 and 3.88.", "r²SCAN": 3.79, "PBEsol": 4.15, "RPBE": 3.02}, {"member": "Mo(110)", "note": "The film is disordered, apart from any layering: in its most ordered slice of 16 heavy atoms, the strongest Bragg peak off the normal has 0.86 of a lattice's amplitude, against 0.72 for random places. Of its 20 N atoms, the lower lead bonds to 3 and the upper to 4. So its formula is only what was put in, and its own metal has less N to itself than in bulk Ta2N. The cut leaves 20 Ta + 10 N of the film below it and 20 Ta + 10 N above. Other samples, in r²SCAN: 4.76 and 5.13.", "r²SCAN": 5.14, "PBEsol": 5.27, "RPBE": 4.32}, {"member": "NiAl(110)", "note": "The film is partly ordered: in its most ordered slice of 16 heavy atoms, the strongest Bragg peak off the normal has 0.90 of a lattice's amplitude, against 0.71 for random places. Of its 22 N atoms, the lower lead bonds to 1 and the upper to 2. The cut parts the whole film cleanly from the upper lead. Other samples, in r²SCAN: 3.47 and 3.63.", "r²SCAN": 3.29, "PBEsol": 3.48, "RPBE": 2.69}, {"member": "Rh(111)", "note": "At least part of the film has crystallised: in its most ordered slice of 16 heavy atoms, the strongest Bragg peak off the normal has 0.93 of a lattice's amplitude, against 0.70 for random places. Of its 18 N atoms, the lower lead bonds to none and the upper to none. The cut leaves the film whole, and tears 12 Rh from the upper lead (whose planes have 12). Other samples, in r²SCAN: 3.46 and 3.42.", "r²SCAN": 3.47, "PBEsol": 3.84, "RPBE": 2.72}, {"member": "Ru(0001)", "note": "The film is partly ordered: in its most ordered slice of 16 heavy atoms, the strongest Bragg peak off the normal has 0.87 of a lattice's amplitude, against 0.70 for random places. Of its 18 N atoms, the lower lead bonds to none and the upper to 1. The cut leaves 9 Ta + 3 N of the film below it and 27 Ta + 15 N above. Other samples, in r²SCAN: 5.00 and 5.15.", "r²SCAN": 4.67, "PBEsol": 4.85, "RPBE": 3.99}, {"member": "RuAl(110)", "note": "At least part of the film has crystallised: in its most ordered slice of 16 heavy atoms, the strongest Bragg peak off the normal has 0.94 of a lattice's amplitude, against 0.70 for random places. Of its 18 N atoms, the lower lead bonds to none and the upper to 2. The cut leaves the film whole, and tears 6 Al + 6 Ru from the lower lead. Other samples, in r²SCAN: 4.23 and 4.39.", "r²SCAN": 4.26, "PBEsol": 4.39, "RPBE": 3.56}, {"member": "W(110)", "note": "The film is partly ordered: in its most ordered slice of 16 heavy atoms, the strongest Bragg peak off the normal has 0.87 of a lattice's amplitude, against 0.70 for random places. Of its 21 N atoms, the lower lead bonds to 3 and the upper to 3. The cut leaves 11 Ta + 4 N of the film below it and 31 Ta + 17 N above. Other samples, in r²SCAN: 5.28 and 4.92.", "r²SCAN": 5.3, "PBEsol": 5.49, "RPBE": 4.48}], "agreement": {"margin": 0.05, "all methods": {"on_each_member's_sign": {"agree": 8, "disagree": 0}, "on_each_pair's_order": {"agree": 27, "disagree": 0, "too_close_to_tell": 1}}, "PBEsol against r²SCAN": {"on_each_member's_sign": {"agree": 8, "disagree": 0}, "on_each_pair's_order": {"agree": 28, "disagree": 0}, "mean_difference": 0.212, "mean_absolute_difference_as_percent_of_the_mean_size": 5.2, "mean_absolute_difference_in_changes_between_members_as_percent_of_their_mean_size": 9.9}, "RPBE against r²SCAN": {"on_each_member's_sign": {"agree": 8, "disagree": 0}, "on_each_pair's_order": {"agree": 27, "disagree": 0, "too_close_to_tell": 1}, "mean_difference": -0.75, "mean_absolute_difference_as_percent_of_the_mean_size": 18.3, "mean_absolute_difference_in_changes_between_members_as_percent_of_their_mean_size": 9.7}}}]}